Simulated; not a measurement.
{"formula": "Cs3Li2GaMo4O16", "space_group": "I-42d", "property": "refractive index and optical absorption", "method": {"name": "r²SCAN by independent particles, moved to HSE06's gap, without excitons, local fields, phonons or spin–orbit coupling", "program": "dft", "known_error": "In our tests on 54 crystals with direct gaps over 1.2 eV, it missed the refractive index measured below the gap by 3% on average, while Abbe numbers were about a quarter too high, and absorption near the edge was often only half the measured."}, "notes": ["The onsets share the error of HSE06's gap. In our tests on 35 oxides of early transition metals to which it gave over 4 eV, HSE06's gap was always wider than the measured one, mostly an edge of absorption, by 1.0 eV on average.", "The remaining notes are on the crystal's structure and ground state.", "In a wide-gap oxide of Ti, V, Nb, Ta, Mo or W, the gap in r²SCAN is typically 0 to 15% below the measured edge of absorption, by our tests."], "structure": {"cell": {"a": 12.19, "c": 12.201}, "sites": [["Cs", "4a", 0, 0, 0], ["Cs", "8d", 0.3634, 0.25, 0.125], ["Li", "8d", 0.8757, 0.25, 0.125], ["Ga", "4b", 0, 0, 0.5], ["Mo", "16e", 0.0975, 0.1507, 0.2779], ["O", "16e", 0.0316, 0.6594, 0.0344], ["O", "16e", 0.071, 0.681, 0.4456], ["O", "16e", 0.084, 0.589, 0.6642], ["O", "16e", 0.1583, 0.2196, 0.9621]], "relaxed_in": "r²SCAN", "starting_structure": "a calculated one from the Materials Project"}, "values": {"refractive_index_at_long_wavelengths": 1.82, "electronic_permittivity": 3.31, "refractive_index_at_589_nm": 1.85, "refractive_index_at_589_nm_by_polarisation": {"across c": 1.87, "along c": 1.81}, "birefringence_at_long_wavelengths": 0.055, "birefringence_at_589_nm": 0.06, "abbe_number": 35, "onset_of_direct_absorption_at_1_per_μm_eV": 5.78, "onset_above_band_gap_eV": 0.04, "onset_of_direct_absorption_at_10_per_μm_eV": 5.98, "direct_absorption_at_589_nm_per_μm": 0, "efficiency_of_an_ideal_solar_cell_0.5_μm_thick_by_direct_absorption_percent": 0.0}, "ground_state": {"method": "r²SCAN", "program": "dft", "energy_above_hull_meV_per_atom": 2, "magnetic_order": "none"}, "notes_on_the_results": {"notes": ["Every transition is moved up by 1.10 eV, which makes the least direct gap 5.75 eV, as in HSE06. That is also its band gap, to within 0.02 eV.", "The transition across r²SCAN's least direct gap, at Γ, is weak: its Kane energy 2|p|²/m is 0.08 eV, as a mean over polarisations (0.00 across c and 0.24 along c). The first transition at that point whose mean Kane energy is 1 eV or more lies 0.35 eV higher.", "The polarisations' onsets lie close together: their spread, from where one reaches 1 per μm to where all do, is 0.01 eV.", "Up to 13 eV, the mean ε₂, smoothed by 0.1 eV, has peaks of 4.9 at 6.3 eV, 4.4 at 9.3 eV, 4.2 at 9.9 eV and 3.9 at 10.9 eV."]}, "run_times": {"this_property": ["HSE06 single point with band energies (52 atoms, 2×2×2 k-mesh, bands at 1 k-point): 31 s on 32 vCPUs (AMD EPYC).", "r²SCAN single point with independent-particle optics (52 atoms, 3×3×3 k-mesh, 418 bands, k·p interpolation between the k-points): 69 s on 16 vCPUs (AMD EPYC).", "r²SCAN single point with independent-particle optics (52 atoms, 3×3×3 k-mesh, 1 k-point for the optics, 148 empty bands): 63 s on 16 vCPUs (AMD EPYC).", "Together these used 52 vCPU-minutes."]}}